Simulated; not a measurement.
{"formula": "AgCo5S8", "space_group": "F-43m", "property": "magnetic moments under pressure", "method": {"name": "r²SCAN, from cells of slightly less and more volume with the shape and atoms relaxed, at 0 K", "program": "dft", "known_error": "In our tests of r²SCAN on three strongly magnetic metals, the net moment's fall with pressure was within 12% of the measured one in two of them, but three times too small in YFe₂, and in 29 crystals whose d ln m/d ln V was 1 or more, another meta-GGA found no magnetic order in half, and typically differed by a factor of two in the rest."}, "notes": ["The remaining notes are on the crystal's structure and ground state.", "Without a U, r²SCAN can turn an insulating sulfide or selenide with moments into a metal, as r²SCAN did GaV₄S₈ in our tests, though most such metals had no gap in HSE06 either.", "r²SCAN can give a metal moments that are too large, or that the real one lacks, and can choose the wrong order."], "caution": "The crystal's structure or ground state is in some doubt; see the notes after the results.", "values": {"log_moment_slope_with_log_volume": 1.47, "hydrostatic_bulk_modulus_GPa": 110}, "structure": {"cell": {"a": 9.583}, "sites": [["Ag", "4a", 0, 0, 0], ["Co", "4c", 0.25, 0.25, 0.25], ["Co", "16e", 0.6262, 0.6262, 0.6262], ["S", "16e", 0.3865, 0.3865, 0.3865], ["S", "16e", 0.8566, 0.8566, 0.8566]], "relaxed_in": "r²SCAN", "starting_structure": "a guess, made by putting other elements into a known structure and scaling its cell"}, "ground_state": {"method": "r²SCAN", "program": "dft", "energy_above_hull_meV_per_atom": 20, "magnetic_order": "ferromagnetic"}, "notes_on_the_results": {"notes": ["With 2% less and more volume (steps of 0.02 in ln V), and the shape and atoms relaxed, in the same magnetic order, the pressure changes by +2.30 and −2.11 GPa, which is a bulk modulus of 110 GPa.", "The integral of the spin density's size, which is 0.19 μB per atom, changes by −2.99% when squeezed and by +2.89% when stretched, so d ln m/d ln V is 1.47. The net moment doesn't change.", "The remaining notes are on the crystal's structure and ground state.", "The Co ions lie on a symmetry axis and, by a rough count from the net moment, may have their d level partly filled. Uniform strains that split it led to no clearly lower state, but no run started from a Jahn–Teller distortion that alternates from ion to ion. So r²SCAN could have missed a gap that needs such a distortion, or an order of the orbitals or charges."]}, "run_times": {"this_property": ["r²SCAN relaxation in a fixed cell, 3 runs (14 atoms, 432 k-points, spin-polarised): from 15 s (2 steps) to 23 s (3 steps) on 16 vCPUs (AMD EPYC), summing to 59 s."]}}